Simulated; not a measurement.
{"formula": "KAuPaTe3", "space_group": "Cmcm", "property": "electric field gradients and quadrupole couplings", "method": {"name": "r²SCAN+rVV10", "program": "dft", "known_error": "These runs use the DFT code's usual PAW data, as the ground state did."}, "notes": ["The gradients are for atoms at rest. Vzz is the tensor's principal value of largest size. A coupling is the size of eQVzz/h, for the isotope's tabulated quadrupole moment Q (Stone, IAEA, INDC(NDS)-0833, 2021). A site's number counts its element's sites in the structure's order.", "Spin–orbit coupling is left out, which can move the gradients at and beside Au, Pa and Te. In our tests it moved some heavy elements' by next to nothing, and Bi's in Bi₂Se₃ by over half.", "The gradients are those of the magnetic state, whose order, uneven filling of the orbitals or slight distortion can give a site a gradient or an asymmetry that the structure's symmetry forbids. Where it makes a site's atoms differ, the largest is given. An NQR line leaves out the hyperfine field of that order, which would split it.", "The remaining notes are on the crystal's structure and ground state.", "Few compounds of Pa have been made, so a missing competing phase is likelier than usual.", "A partly filled 5f shell has several states in r²SCAN, and a calculation can end in one that is up to 0.1 eV per atom above the lowest, with another gap and another ranking of the magnetic orders.", "With moments on an open 5f shell, the gap in r²SCAN+rVV10 was typically one to two thirds of HSE06's in our tests, both without spin–orbit coupling, which may narrow them.", "With spin–orbit coupling a gap in r²SCAN+rVV10 is usually too narrow, so it needn't be nearer the real one than the gap without.", "r²SCAN+rVV10 can choose the wrong magnetic order, or give one to a crystal that really has none."], "caution": "Some of these results are doubtful; see the notes after them.", "structure": {"cell": {"a": 4.411, "b": 15.417, "c": 11.431}, "sites": [["K", "4c", 0, 0.2431, 0.25], ["Au", "4c", 0, 0.5348, 0.25], ["Pa", "4a", 0, 0, 0], ["Te", "4c", 0, 0.9224, 0.25], ["Te", "8f", 0, 0.3633, 0.5526]], "relaxed_in": "r²SCAN+rVV10", "starting_structure": "a calculated one from the Alexandria database"}, "values": {"sites": {"K": {"Vzz_1e21_V_per_m2": -0.114, "asymmetry": 0.89, "isotope": "39K", "quadrupole_coupling_size_MHz": 0.166, "highest_NQR_line_MHz": 0.093}, "Au": {"Vzz_1e21_V_per_m2": -5.12, "asymmetry": 0.06, "Vzz_axis": "along c", "isotope": "197Au", "quadrupole_coupling_size_MHz": 67.7, "highest_NQR_line_MHz": 33.9}, "Pa": {"Vzz_1e21_V_per_m2": null}, "Te1": {"Vzz_1e21_V_per_m2": -18.6, "asymmetry": 0.91}, "Te2": {"Vzz_1e21_V_per_m2": 27.4, "asymmetry": 0.06}}}, "ground_state": {"method": "r²SCAN+rVV10", "program": "dft", "energy_above_hull_meV_per_atom": 0, "magnetic_order": "antiferromagnetic"}, "notes_on_the_results": {"notes": ["In 10²¹ V/m², Vzz comes out as +6.56 (asymmetry 0.76) at Pa. That isn't given as a value, since the f shell may be partly filled, and this calculation can't be relied on for which of its orbitals are filled.", "By Löwdin's projections in the DFT code, Au's d orbitals hold 9.74 electrons, and dxy + dx²−y² − (dxz + dyz)/2 − dz² is +0.05, with z along the axis of Vzz. These counts move charge from anions to cations, so they compare only between sites with like neighbours, and to about 0.03 electron. A positive imbalance makes Vzz more positive, but uneven p orbitals, which aren't counted, often outweigh it.", "The gradient at Au is less sure than the known error says. Those of linear gold(I) were 11 to 38% too small, and those of square-planar gold(III) up to 1.9 mm/s off, most of all where the measured one is near zero.", "Where the asymmetry is near 1, Vzz's sign and axis say little.", "The remaining notes are on the crystal's structure and ground state.", "The ground state's moments on protactinium are the spins alone, without the orbital moments that spin–orbit coupling brings. The real moments on protactinium, and their order, may be quite different, or they may vanish.", "The ground state's band edges weren't searched for again with spin–orbit coupling, so its gap with that may be too wide."]}, "run_times": {"this_property": ["r²SCAN+rVV10 single point with electric field gradients (24 atoms, 60 k-points, spin-polarised): 5.6 min on 16 vCPUs (Intel Xeon).", "r²SCAN+rVV10 single point (24 atoms, 60 k-points, spin-polarised): 15 min on 16 vCPUs (Intel Xeon).", "Together these used 5.6 vCPU-hours."]}}